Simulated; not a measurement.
{"formula": "CsNaSiF6", "space_group": "P312", "property": "Bader charges", "method": {"name": "r²SCAN, with Bader's analysis of the density", "program": "our DFT code", "known_error": "In our tests on over 100 crystals, our DFT code's and VASP's mean charges of an element differed by 0.01 e in the median, and by about 0.3 e at most, in perchlorates, where our DFT code's match a calculation with all the electrons."}, "notes": ["A Bader charge is not an oxidation state: in a salt it's usually smaller, and in an alloy it also counts how the atoms share the space.", "Our own script averages the atoms' charges, and gives any maximum of the density on a bond between two like atoms of a non-metal or metalloid to those atoms.", "The remaining notes are on the crystal's structure and ground state.", "The gap of a halide in r²SCAN is typically 25 to 35% too narrow, by our tests."], "values": {"mean_charges_e": {"Cs": 0.96, "Na": 0.91, "Si": 3.41, "F": -0.88}, "mean_basin_volumes_Å3": {"Cs": 37.4, "Na": 8.5, "Si": 2.3, "F": 16.1}}, "structure": {"cell": {"a": 5.515, "c": 6.138}, "sites": [["Cs", "1a", 0, 0, 0], ["Na", "1d", "1/3", "2/3", 0.5], ["Si", "1f", "2/3", "1/3", 0.5], ["F", "6l", 0.4194, 0.0772, 0.6595]], "relaxed_in": "r²SCAN", "starting_structure": "a calculated one from the Alexandria database"}, "ground_state": {"method": "r²SCAN", "program": "our DFT code", "energy_above_hull_meV_per_atom": 29, "magnetic_order": "none"}, "notes_on_the_results": {"notes": ["The basins leave out 10% of the cell, where the density is under 0.001 electrons per bohr³."]}, "run_times": {"this_property": ["Our DFT code, r²SCAN single point with Bader charges (9 atoms, 294 k-points): 15 s on 4 vCPUs (AMD EPYC)."]}}